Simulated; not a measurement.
{"formula": "ZnInGaTe3S", "space_group": "P1", "property": "piezoelectric response", "method": {"name": "r²SCAN+rVV10, from the Berry phases and stresses of strained cells, the Born charges and the vibrations at Γ, at 0 K, with the response to a field in r²SCAN", "program": "dft", "known_error": "In our tests of r²SCAN on three crystals like wurtzite, d₃₃ was 2 to 20% from the measured one, and a soft crystal's coefficients, or those whose electrons' and atoms' parts largely cancel, can be much further off."}, "notes": ["The coefficients are the independent ones of one domain, in Voigt's notation, with x along a and y in the plane of a and b. e is for a held strain, and d for a free crystal. Both change sign in the inverted crystal.", "The values leave out spin–orbit coupling.", "The remaining notes are on the crystal's structure and ground state.", "The gap in r²SCAN+rVV10 is typically 20 to 30% too narrow, by our tests.", "With spin–orbit coupling a gap in r²SCAN+rVV10 is usually too narrow, so it needn't be nearer the real one than the gap without."], "structure": {"cell": {"a": 5.995, "b": 6.001, "c": 7.109, "alpha": 113.42, "beta": 114.85, "gamma": 91.76}, "sites": [["Zn", "1a", 0, 0, 0], ["In", "1a", 0.4643, 0.4659, 0.9935], ["Ga", "1a", 0.6971, 0.2379, 0.473], ["Te", "1a", 0.0894, 0.6189, 0.7099], ["Te", "1a", 0.581, 0.062, 0.7119], ["Te", "1a", 0.8795, 0.8778, 0.2706], ["S", "1a", 0.3517, 0.3422, 0.2478]], "relaxed_in": "r²SCAN+rVV10", "starting_structure": "a calculated one from the Open Quantum Materials Database"}, "values": {"largest_longitudinal_e_C_per_m2": 0.22, "largest_longitudinal_d_pC_per_N": 4.6, "largest_shear_d_pC_per_N": 7.2, "size_of_hydrostatic_d_pC_per_N": 0.8, "largest_longitudinal_g_mV_m_per_N": 46.4, "largest_thickness_coupling_k2_percent": 0.7, "largest_shear_thickness_coupling_k2_percent": 0.8, "largest_clamped_film_e31f_C_per_m2": 0.17, "largest_harvesting_figure_GPa": 0.27, "e_C_per_m2": {"e11": -0.03, "e12": 0.01, "e13": -0.01, "e14": 0.08, "e15": -0.02, "e16": 0.02, "e21": 0.0, "e22": 0.05, "e23": 0.02, "e24": 0.09, "e25": 0.12, "e26": 0.0, "e31": -0.03, "e32": 0.06, "e33": 0.05, "e34": 0.02, "e35": -0.02, "e36": 0.14}, "d_pC_per_N": {"d11": -1.2, "d12": 0.9, "d13": 0.2, "d14": 3.0, "d15": -0.4, "d16": 0.5, "d21": -1.4, "d22": 2.0, "d23": 0.0, "d24": 3.5, "d25": 4.4, "d26": 0.0, "d31": -2.5, "d32": 0.8, "d33": 2.1, "d34": 1.0, "d35": -0.3, "d36": 5.6}}, "ground_state": {"method": "r²SCAN+rVV10", "program": "dft", "energy_above_hull_meV_per_atom": 39, "magnetic_order": "none"}, "notes_on_the_results": {"notes": ["Elastic constants, with the atoms free and no field: C₁₁ = 52.6, C₁₂ = 25.1, C₁₃ = 29.7, C₂₂ = 54.0, C₂₃ = 29.9, C₃₃ = 52.5, C₄₄ = 30.0, C₅₅ = 29.4 and C₆₆ = 26.4 GPa, among others.", "The longitudinal e is largest in size along (x, y, z) = (0.38, 0.71, 0.59), at +0.22 C/m². Of that, −0.48 comes from the electrons with the atoms held, and +0.70 from the atoms' shifts.", "A plate's most nearly longitudinal thickness vibration has a coupling k² of up to 0.7%, with the plate's normal along (x, y, z) = (0.28, 0.77, 0.58). Along it, the static permittivity with the cell held is 11.1, and the stiffness against stretching is 66 GPa. A shear thickness vibration's k² is up to 0.8%, with the normal along (x, y, z) = (−0.26, 0.71, 0.66). Its motion is along (x, y, z) = (0.96, 0.23, 0.18), with an e of 0.14 C/m² in size and a stiffness at zero field of 22.3 GPa. The static permittivity along that normal is 11.3.", "In a film that its substrate holds in the plane, the transverse coefficient e₃₁,f, which is the charge on its faces for a stretch in the plane, is up to 0.17 C/m² in size, with the film's normal along (x, y, z) = (−0.05, 0.11, 0.99). With that normal, e₃₁,f is −0.17 C/m² for a stretch along (x, y, z) = (0.81, −0.58, 0.10), against +0.13 for one across that. Of the −0.17, +0.50 comes from the electrons with the atoms held, and −0.67 from the atoms' shifts. The harvesting figure e₃₁,f²/ε is up to 0.27 GPa, with the normal along (x, y, z) = (−0.05, 0.11, 0.99), where the film's relative permittivity is 11.3.", "In size, the largest longitudinal d is 4.6 pC/N, along (x, y, z) = (0.31, 0.74, 0.60). The largest voltage coefficient g of a plate with electrodes on its faces, which is d over the free crystal's permittivity, both along its normal, is 46.4 mV m/N, along (x, y, z) = (0.32, 0.74, 0.59). The largest shear coefficient of any cut is 7.2 pC/N in size, with the field along (x, y, z) = (0.73, 0.26, 0.63), and the shear in a plane that contains the field. The hydrostatic coefficient, which is the polarisation that an equal pressure on all sides gives, is 0.8 pC/N in size."]}, "run_times": {"this_property": ["r²SCAN+rVV10 finite-difference Γ-point phonons with their ground state (7 atoms, 96 k-points): 2.3 min on 16 vCPUs (AMD EPYC).", "r²SCAN DFPT permittivity and Born charges with their ground state (7 atoms, 96 k-points, 294-point k-mesh for the density and further k-points of its own for the field's response): 78 s on 16 vCPUs (AMD EPYC).", "r²SCAN+rVV10 single point with Berry-phase polarisation, 13 runs (7 atoms, 180 k-points): 8 to 15 s each on 16 vCPUs, summing to 2.4 min.", "Together these used 96 vCPU-minutes."]}}